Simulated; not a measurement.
{"formula": "Mg2V2O7", "space_group": "C2/c", "property": "lattice thermal conductivity", "of": {"temperature_K": 600}, "method": {"name": "the phonons' Boltzmann equation with three-phonon, four-phonon and isotope scattering, and wave-like tunnelling between branches, on forces from r²SCAN", "program": "The DFT code, phono3py 4.13 and FourPhonon 1.3, with our own scripts for the force constants", "known_error": "In our test of r²SCAN near 300 K on 7 crystals with such strongly damped phonons, it was typically a factor of 1.4 from the measured value, and mostly too low."}, "notes": ["The crystal is taken as perfectly ordered, and any mixing of its elements on one kind of site, as in a solid solution, would usually lower the conductivity, and greatly if their masses differ widely.", "The conductivity is a mean over directions, for the perfect lattice as it is at 0 K, whether or not that survives to this temperature.", "The force constants were fitted to the forces in 70 randomly displaced supercells, with Born charges found by perturbation theory with r²SCAN.", "The strongest bonds set the cubic forces' share, which says little of a loosely held atom.", "The carriers' medians are weighted by the heat that each mode carries, and that of the free path needn't be the product of the other two. These medians follow whichever modes still carry the heat, so more scattering can raise them.", "Branches are counted from the lowest at each wavevector.", "The phonons' mesh has 250 wavevectors, and a listed mode's share of the heat is that of all its equivalent wavevectors together. The modes nearest Γ also stand for the longer waves that the mesh misses, so their shares, and those of the lowest frequencies, depend on the mesh. The four-phonon rates are sampled at random, so the lifetime and share of a mode that is scattered mostly that way can be far off.", "Tunnelling between branches is in the conductivity, and is left out of the shares of the heat and of the medians.", "An element's sites are numbered in the order in which the structure lists them.", "Wavevectors q are in the reciprocal axes of the conventional cell.", "The remaining notes are on the crystal's structure and ground state.", "In our tests on thirteen oxides of pentavalent V, the gap in r²SCAN was from 13% narrower than the measured one to 30% wider, and more often wider."], "caution": "Some of these results are doubtful; see the notes after them.", "values": {"conductivity_W_per_m_K": 2.0, "conductivity_by_axis_W_per_m_K": {"a": 1.8, "b": 1.8, "c": 2.4}, "principal_conductivities_W_per_m_K": [1.8, 1.8, 2.4], "isotopically_pure_conductivity_W_per_m_K": 2.0, "conductivity_in_100_nm_grains_W_per_m_K": 1.8, "conductivity_by_axis_within_one_100_nm_grain_W_per_m_K": {"a": 1.7, "b": 1.7, "c": 2.2}, "frequency_below_which_heat_is_carried_in_100_nm_grains_cm-1": {"50%": 122, "90%": 386}, "percent_of_heat_by_the_lowest_three_branches_in_100_nm_grains": 39, "lattice_thermal_diffusivity_mm2_per_s": 0.72, "isochoric_heat_capacity_MJ_per_m3_K": 2.79, "heat_carriers": {"median_free_path_nm": 2.0, "median_speed_km_per_s": 2.5, "median_lifetime_ps": 0.98, "percent_of_heat_capacity_that_carries_half_the_heat": 2.1}, "frequency_below_which_heat_is_carried_cm-1": {"50%": 88, "90%": 365}, "percent_of_heat_by_frequency_cm-1": {"0 to 100": 53, "100 to 200": 18, "200 to 300": 13, "300 to 400": 8, "400 to 500": 2, "500 to 600": 0, "600 to 700": 0, "700 to 800": 2, "over 800": 4}, "percent_of_heat_by_branch": {"1": 20, "2": 20, "3": 7, "4": 3, "5": 2, "6": 2, "7 to 66": 46}, "modes_that_carry_the_most_heat": [{"branch": 1, "at": "q = (0, 0, 1/5)", "equivalent_wavevectors": 2, "frequency_cm-1": 24, "speed_km_per_s": 3.6, "lifetime_ps": 33, "percent_of_heat": 6.4}, {"branch": 2, "at": "q = (1/5, 0, 0)", "equivalent_wavevectors": 2, "frequency_cm-1": 29, "speed_km_per_s": 3.1, "lifetime_ps": 21, "percent_of_heat": 4.1}, {"branch": 2, "at": "q = (0, 1/5, 1/5)", "equivalent_wavevectors": 4, "frequency_cm-1": 38, "speed_km_per_s": 3.4, "lifetime_ps": 9.5, "percent_of_heat": 3.5}, {"branch": 1, "at": "q = (1/5, 0, −1/5)", "equivalent_wavevectors": 2, "frequency_cm-1": 30, "speed_km_per_s": 3.6, "lifetime_ps": 10, "percent_of_heat": 2.8}, {"branch": 1, "at": "q = (1/5, 0, 0)", "equivalent_wavevectors": 2, "frequency_cm-1": 29, "speed_km_per_s": 3.1, "lifetime_ps": 14, "percent_of_heat": 2.7}, {"branch": 1, "at": "q = (0, 1/5, 0)", "equivalent_wavevectors": 2, "frequency_cm-1": 24, "speed_km_per_s": 3.0, "lifetime_ps": 14, "percent_of_heat": 2.4}, {"branch": 2, "at": "q = (0, 0, 1/5)", "equivalent_wavevectors": 2, "frequency_cm-1": 31, "speed_km_per_s": 4.1, "lifetime_ps": 8.9, "percent_of_heat": 2.3}, {"branch": 2, "at": "q = (0, 1/5, 0)", "equivalent_wavevectors": 2, "frequency_cm-1": 35, "speed_km_per_s": 4.3, "lifetime_ps": 6.5, "percent_of_heat": 2.3}], "heat_capacity_weighted_anharmonic_linewidth_percent_of_frequency": 7.0, "that_linewidth_without_four_phonon_scattering_percent": 3.7, "cubic_forces_at_classical_thermal_displacements_percent_of_harmonic": 21, "four_phonon_percent_of_heat_carrying_phonons_scattering": 36, "tunnelling_percent_of_conductivity": 45}, "structure": {"cell": {"a": 7.51, "b": 8.291, "c": 10.124, "beta": 111.64}, "sites": [["Mg", "8f", 0.1764, 0.0742, 0.4792], ["V", "8f", 0.2413, 0.2609, 0.7926], ["O", "4e", 0, 0.6781, 0.25], ["O", "8f", 0.1112, 0.094, 0.1042], ["O", "8f", 0.2203, 0.2638, 0.3628], ["O", "8f", 0.2221, 0.4105, 0.1177]], "relaxed_in": "r²SCAN", "starting_structure": "a guess, made by putting other elements into another crystal's structure, and relaxing or resizing it with learned potentials"}, "ground_state": {"method": "r²SCAN", "program": "dft", "energy_above_hull_meV_per_atom": 9, "magnetic_order": "none"}, "notes_on_the_results": {"notes": ["The direction of the lowest principal value lies 5° from the normal to b and c.", "The conductivity would be 53% higher without four-phonon scattering, and unchanged in the relaxation-time approximation.", "Our own correction for the longest sound waves, which phono3py's mesh samples poorly, gives 8% of the conductivity.", "The grains' walls are taken to scatter every phonon. The conductivity in grains includes 0.90 W/(m K) of tunnelling, which was calculated again with the walls' scattering added to the modes' widths. The values by axis within one grain include tunnelling.", "Tunnelling isn't calculated again for the mean values without four-phonon scattering and with one isotope of each element, but is held at 0.90 W/(m K).", "By the fitted force constants, the lowest optical mode at Γ is 68 cm⁻¹, with 82% of its kinetic energy on O (44% on O4 and 23% on O1) and 13% on V; and the lowest mode of the waves that double the cell, at q = (0, 0, 1/2), is 58 cm⁻¹, moving the atoms mostly along a, with 45% of its kinetic energy on O (15% on O4 and 12% on O3), 40% on V and 14% on Mg. A mode can be low because its atoms are heavy, so these shares needn't show which atom is held most loosely.", "At 600 K its phonons are strongly damped. Heat then also shifts their frequencies, which is left out, and can change the value by a third or more.", "A separate calculation of its harmonic spectrum, by frozen waves, found no imaginary mode at its own wavevectors.", "The remaining notes are on the crystal's structure and ground state.", "The crystal lies 9 meV per atom above another structure of this formula, a measured one (COD 9009746) in space group P2_1/c."]}, "run_times": {"this_property": ["Drawing of randomly displaced supercells: 2 s on 4 vCPUs (Intel Xeon).", "r²SCAN single point, 60 runs: from 11 s (110 atoms, 2 k-points) to 43 s (110 atoms, 2×2×2 k-mesh) on 16 vCPUs, summing to 18 min.", "r²SCAN single point, 14 runs: from 13 s to 26 s (both of those: 66 atoms, 4 k-points) on 4 vCPUs (AMD EPYC), summing to 5.0 min.", "r²SCAN DFPT permittivity and Born charges with their ground state (22 atoms, 30 k-points, further k-points of its own for the field's response): 15 s on 16 vCPUs (AMD EPYC).", "phono3py and FourPhonon, phonon Boltzmann transport with three-phonon scattering and randomly sampled four-phonon processes, after a fit of force constants to given forces (22 atoms, 250 three-phonon q-points): 5.1 min on 16 vCPUs (Intel Xeon).", "Together these used 6.6 vCPU-hours."]}}